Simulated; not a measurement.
{"material": "amorphous SiO₂/largely crystalline HfO₂ with an oxide layer of 75% Y and 25% Nb", "family": "dipole layers between amorphous silica and largely crystalline hafnia", "design": {"dopant": "Nb", "codopant": "Y", "share": 75}, "added_cations_1e14_per_cm2": {"Nb": 1.81, "Y": 5.44}, "method": "Learned potentials made this structure. NEP89 quenched the two films, and PET-MAD relaxed them, and then, with every mass set to 25 u, melted the middle of the stack at 5000 K, held it at 3200 K for 4.5 ps, cooled it to 1400 K in 9 ps and then to 100 K, and relaxed it. r²SCAN at 500 eV (PAW, Γ point, dipole correction) then relaxed it for up to 12 steps, towards 0.12 eV/Å. Atoms tagged 0 stayed where the potentials put them, and those tagged 2 moved as one body. The undoped stacks' and crystalline oxides' values were calculated beforehand in the DFT code, with the same PAW files. A threshold shift is the vacuum step of a blank, which is the same stack with a layer of HfO₂, less this stack's.", "check_against_measurements": "This method missed its check: for six elements, differences between mean shifts were 0.32 V off, where 0.25 was allowed and predicting no change gives 0.44. That supports a large change's direction, and not its size. The other quantities are unchecked. No measured shift was compared for Nb. Measured with Y alone, in other stacks: −0.14 V for 0.1 nm of its oxide, and −0.22 V for 0.7 nm (Zheng et al., IEEE Transactions on Electron Devices, 2022).", "limits": "There is no silicon channel, gate metal or fixed charge, and the layer was put at the interface by hand. The potentials have no explicit long-range electrostatics. PET-MAD's energies favour large dipoles more than r²SCAN's do, so it probably exaggerates differences between layers. The slab's free faces can set its gap. The melt's height is fixed by an assumed volume for each oxide, which the added thickness mostly repeats.", "note": "This is one small glass. Its step scatters from glass to glass by 0.6 to 1.2 V, depending on the layer, so only the mean of many is a prediction. A state's shares are as the DFT code divides it among the atoms, and another division would give other shares.", "zero_of_the_shifts": "The blank only adds HfO₂ to HfO₂, which should shift nothing, yet its vacuum step lies 0.26 ± 0.05 V from that of the stack with no layer, for an unknown cause. So the zero of these shifts is unsure by about that much, and those from the blank were mostly more negative than the measured ones.", "threshold_shift_of_all_cells_V": {"mean": -0.374, "standard_error": 0.071, "cells": 128, "mean_from_the_stack_with_no_layer": -0.109}, "r2SCAN": {"vacuum_step_hafnia_less_silica_eV": 0.624, "slab_gap_eV": 3.479, "highest_filled_state_shares": {"Si": 0.0, "O": 0.95, "Hf": 0.04, "Y": 0.0, "Nb": 0.0}, "lowest_empty_state_shares": {"Si": 0.22, "O": 0.67, "Hf": 0.0, "Y": 0.11, "Nb": 0.0}, "threshold_shift_V": -2.167, "largest_force_left_eV_per_angstrom": 0.073, "dopants": {"Nb": {"effective_coordination_number": 4.36, "oxygen_bond_angstrom": 1.9, "share_of_its_oxygens_on_Si": 0.0, "share_of_its_oxygens_on_Hf": 0.78}, "Y": {"effective_coordination_number": 4.87, "oxygen_bond_angstrom": 2.22, "share_of_its_oxygens_on_Si": 0.48, "share_of_its_oxygens_on_Hf": 0.39}}, "Si_O_Si_bridges": 44, "oxygens_on_one_Si": 8, "O_O_bonds": 0}, "structure_from_the_learned_potentials": {"cell_angstrom": [10.5, 10.5, 29.0], "elements": "Si O Si Si Si O O O O Si O O Si O O O O O Si O O Si O O Si Si O Si O Si O O O O Si O O Si O Si O O O Si Si O Si Si Si O Si O O O Si O O O O O O O O Si O O O O O Si O O Hf O Hf O O O O O O Hf O O O Hf Hf O Hf O O Hf Hf Hf O O Hf O Hf O O Hf Hf Hf O Hf O O O Hf O O Hf Hf Hf O O O O O O Hf O O Hf O O O O O O O O O O Hf O O Hf Hf O O O O O O O Y O Y Nb O O Y O O Y O Nb Y O Y O O O O", "tags": "0000100111000100000111001101100111011011100001101100001110011011110010002212121222122121222221112111211221222211221221211221112222211111121111111111111111111111111111", "positions_angstrom": [[8.664, 9.329, 6.089], [10.185, 8.838, 6.028], [7.684, 6.596, 5.942], [7.259, 2.282, 8.368], [7.149, 1.469, 12.406], [2.057, 10.131, 6.01], [5.978, 1.662, 7.574], [0.74, 6.209, 12.314], [3.875, 6.75, 12.096], [2.822, 2.384, 8.915], [9.453, 3.037, 5.095], [3.985, 9.291, 7.485], [4.941, 5.082, 6.115], [9.961, 10.158, 9.638], [10.035, 4.465, 7.344], [1.264, 8.725, 8.074], [8.048, 9.364, 7.609], [1.68, 3.224, 8.141], [7.469, 8.053, 8.408], [3.56, 0.134, 11.971], [3.617, 7.339, 9.428], [2.085, 10.058, 12.115], [6.226, 5.941, 5.599], [8.746, 0.332, 5.478], [5.242, 4.373, 9.032], [3.828, 6.243, 10.625], [8.416, 2.32, 7.252], [9.115, 0.759, 10.445], [4.232, 3.139, 9.113], [5.539, 1.998, 6.028], [4.389, 0.881, 5.758], [8.094, 4.013, 14.859], [10.273, 7.61, 10.095], [7.941, 1.499, 9.568], [3.386, 0.126, 6.799], [2.258, 2.003, 10.363], [0.26, 4.828, 9.81], [2.026, 5.938, 5.962], [8.438, 0.482, 11.864], [5.047, 10.148, 11.478], [6.819, 3.748, 8.988], [6.88, 1.986, 5.105], [7.811, 8.13, 5.34], [4.512, 8.522, 8.786], [0.859, 4.606, 8.258], [10.109, 2.087, 10.592], [1.052, 2.156, 11.4], [1.22, 8.806, 6.452], [1.175, 5.111, 11.283], [5.184, 5.351, 10.288], [9.922, 4.499, 5.715], [8.8, 5.603, 5.32], [1.813, 5.718, 7.563], [5.887, 7.891, 8.268], [8.906, 7.403, 11.034], [1.004, 3.638, 12.028], [5.545, 9.101, 12.566], [4.932, 5.23, 7.719], [3.539, 5.602, 5.497], [1.655, 9.32, 10.72], [1.11, 0.875, 12.379], [0.9, 5.006, 5.199], [4.862, 9.596, 9.949], [0.572, 8.926, 9.575], [7.826, 8.08, 9.982], [8.97, 7.909, 12.56], [4.967, 3.49, 5.804], [1.839, 7.519, 5.709], [8.492, 1.299, 16.324], [8.409, 1.913, 5.681], [7.998, 6.759, 7.556], [3.024, 1.074, 8.043], [6.249, 5.25, 22.379], [7.36, 3.5, 22.089], [1.397, 0.044, 19.212], [10.082, 10.498, 21.891], [4.61, 3.319, 18.979], [7.691, 1.751, 23.903], [8.382, 5.862, 11.306], [4.882, 1.748, 23.855], [10.081, 3.493, 21.887], [3.584, 10.497, 23.478], [9.273, 6.522, 15.108], [2.112, 10.497, 22.086], [7.362, 0.002, 22.089], [8.846, 9.763, 16.922], [0.997, 1.747, 22.368], [2.04, 9.177, 17.645], [0.999, 8.748, 22.37], [2.44, 8.748, 23.9], [2.44, 1.75, 23.894], [8.837, 3.498, 23.476], [0.999, 5.246, 22.369], [6.675, 3.387, 19.417], [6.346, 1.529, 20.27], [7.324, 10.271, 18.569], [6.25, 8.752, 22.377], [6.17, 6.968, 14.724], [8.538, 0.217, 20.014], [2.076, 3.548, 18.518], [4.833, 0.0, 21.895], [9.925, 7.384, 19.767], [10.152, 6.227, 16.929], [8.836, 10.5, 23.478], [7.693, 5.249, 23.905], [3.394, 2.027, 17.714], [10.134, 1.748, 23.847], [4.883, 5.249, 23.853], [2.111, 6.998, 22.087], [6.246, 1.751, 22.378], [5.247, 1.041, 17.637], [4.012, 6.833, 16.128], [3.585, 6.997, 23.479], [3.582, 3.498, 23.478], [5.434, 6.995, 19.571], [10.08, 6.996, 21.887], [4.883, 8.747, 23.85], [9.908, 10.471, 18.558], [2.44, 5.247, 23.899], [8.634, 2.564, 19.494], [0.966, 8.768, 20.231], [8.839, 6.998, 23.478], [7.693, 8.754, 23.904], [1.206, 4.992, 20.374], [10.381, 3.687, 19.451], [9.312, 5.439, 19.39], [4.832, 6.998, 21.894], [10.135, 5.246, 23.844], [4.832, 3.498, 21.895], [2.112, 3.499, 22.082], [10.135, 8.743, 23.846], [3.611, 6.149, 19.207], [6.931, 9.211, 16.202], [4.627, 8.431, 18.179], [0.797, 1.781, 20.228], [2.638, 7.334, 17.564], [6.237, 5.2, 20.235], [7.361, 7.001, 22.094], [5.317, 10.449, 19.315], [3.126, 4.335, 19.944], [9.941, 4.068, 17.214], [5.943, 8.753, 20.324], [1.586, 1.143, 17.469], [4.23, 9.34, 15.462], [9.222, 7.827, 17.73], [3.524, 1.56, 15.761], [8.662, 8.773, 20.342], [4.264, 7.899, 13.793], [2.59, 5.185, 10.494], [0.213, 7.768, 14.007], [8.426, 3.144, 16.418], [6.459, 6.662, 17.822], [6.966, 3.598, 17.463], [8.606, 3.94, 10.521], [7.593, 3.0, 12.029], [10.293, 9.525, 15.538], [5.567, 0.536, 15.53], [1.277, 6.936, 15.923], [5.706, 7.723, 16.504], [2.025, 10.317, 15.774], [0.965, 6.639, 18.418], [7.801, 5.968, 13.733], [5.93, 1.011, 11.401], [3.381, 0.648, 19.337], [2.002, 9.119, 13.443], [6.756, 1.278, 13.917]]}, "structure_after_r2SCAN": {"cell_angstrom": [10.5, 10.5, 29.0], "elements": "Si O Si Si Si O O O O Si O O Si O O O O O Si O O Si O O Si Si O Si O Si O O O O Si O O Si O Si O O O Si Si O Si Si Si O Si O O O Si O O O O O O O O Si O O O O O Si O O Hf O Hf O O O O O O Hf O O O Hf Hf O Hf O O Hf Hf Hf O O Hf O Hf O O Hf Hf Hf O Hf O O O Hf O O Hf Hf Hf O O O O O O Hf O O Hf O O O O O O O O O O Hf O O Hf Hf O O O O O O O Y O Y Nb O O Y O O Y O Nb Y O Y O O O O", "tags": "0000100111000100000111001101100111011011100001101100001110011011110010002212121222122121222221112111211221222211221221211221112222211111121111111111111111111111111111", "positions_angstrom": [[8.664, 9.329, 6.089], [10.185, 8.838, 6.028], [7.684, 6.596, 5.942], [7.259, 2.282, 8.368], [7.28, 1.514, 12.282], [2.057, 10.131, 6.01], [5.978, 1.662, 7.574], [0.789, 6.269, 12.253], [3.875, 6.8, 12.047], [2.84, 2.398, 8.905], [9.453, 3.037, 5.095], [3.985, 9.291, 7.485], [4.941, 5.082, 6.115], [10.028, 10.201, 9.563], [10.035, 4.465, 7.344], [1.264, 8.725, 8.074], [8.048, 9.364, 7.609], [1.68, 3.224, 8.141], [7.469, 8.053, 8.408], [3.638, 0.307, 11.837], [3.613, 7.329, 9.391], [2.206, 10.147, 12.031], [6.226, 5.941, 5.599], [8.746, 0.332, 5.478], [5.259, 4.378, 9.029], [3.847, 6.249, 10.602], [8.416, 2.32, 7.252], [9.193, 0.801, 10.374], [4.259, 3.137, 9.077], [5.539, 1.998, 6.028], [4.389, 0.881, 5.758], [8.571, 4.074, 14.507], [10.33, 7.65, 10.042], [7.985, 1.477, 9.51], [3.386, 0.126, 6.799], [2.298, 2.07, 10.36], [0.306, 4.869, 9.792], [2.026, 5.938, 5.962], [8.552, 0.501, 11.795], [5.104, 10.202, 11.432], [6.83, 3.76, 8.943], [6.88, 1.986, 5.105], [7.811, 8.13, 5.34], [4.512, 8.522, 8.786], [0.859, 4.606, 8.258], [10.174, 2.131, 10.51], [1.08, 2.203, 11.38], [1.22, 8.806, 6.452], [1.225, 5.139, 11.274], [5.213, 5.366, 10.274], [9.922, 4.499, 5.715], [8.8, 5.603, 5.32], [1.813, 5.718, 7.563], [5.887, 7.891, 8.268], [8.985, 7.466, 10.996], [1.012, 3.676, 12.017], [5.556, 9.166, 12.534], [4.932, 5.23, 7.719], [3.539, 5.602, 5.497], [1.732, 9.393, 10.658], [1.171, 0.915, 12.344], [0.9, 5.006, 5.199], [4.888, 9.606, 9.919], [0.622, 8.971, 9.561], [7.866, 8.113, 9.962], [9.091, 8.009, 12.492], [4.967, 3.49, 5.804], [1.839, 7.519, 5.709], [8.917, 1.469, 16.057], [8.409, 1.913, 5.681], [7.998, 6.759, 7.556], [3.024, 1.074, 8.043], [6.654, 5.522, 22.069], [7.766, 3.772, 21.779], [1.779, 0.29, 18.919], [10.487, 10.77, 21.581], [5.002, 3.578, 18.64], [8.096, 2.023, 23.593], [8.478, 5.924, 11.242], [5.288, 2.02, 23.545], [10.486, 3.765, 21.577], [3.99, 10.769, 23.168], [9.504, 6.675, 15.063], [2.518, 10.769, 21.776], [7.767, 0.274, 21.779], [9.154, 9.956, 16.703], [1.402, 2.019, 22.058], [2.37, 9.42, 17.398], [1.404, 9.02, 22.061], [2.846, 9.02, 23.591], [2.845, 2.022, 23.584], [9.242, 3.77, 23.166], [1.404, 5.518, 22.059], [7.066, 3.663, 19.072], [6.723, 1.822, 19.96], [7.701, 10.534, 18.305], [6.655, 9.024, 22.067], [6.43, 7.096, 14.518], [8.943, 0.496, 19.734], [2.466, 3.781, 18.219], [5.238, 0.272, 21.585], [10.321, 7.684, 19.497], [10.494, 6.371, 16.825], [9.241, 10.772, 23.168], [8.098, 5.521, 23.595], [3.758, 2.266, 17.403], [10.54, 2.021, 23.537], [5.288, 5.521, 23.544], [2.516, 7.27, 21.777], [6.652, 2.023, 22.068], [5.598, 1.256, 17.35], [4.381, 6.881, 15.953], [3.99, 7.269, 23.169], [3.988, 3.77, 23.168], [5.78, 7.241, 19.338], [10.485, 7.268, 21.577], [5.288, 9.019, 23.541], [10.285, 10.72, 18.279], [2.845, 5.519, 23.59], [9.023, 2.827, 19.163], [1.357, 9.028, 19.945], [9.244, 7.27, 23.169], [8.098, 9.026, 23.594], [1.589, 5.21, 20.058], [10.824, 3.877, 19.112], [9.76, 5.714, 18.881], [5.237, 7.27, 21.584], [10.54, 5.518, 23.534], [5.237, 3.77, 21.586], [2.517, 3.771, 21.772], [10.54, 9.015, 23.537], [3.985, 6.364, 18.952], [7.244, 9.369, 15.957], [4.966, 8.599, 17.903], [1.184, 2.051, 19.918], [3.003, 7.575, 17.304], [6.647, 5.459, 19.932], [7.766, 7.273, 21.784], [5.7, 10.74, 19.082], [3.517, 4.553, 19.663], [10.395, 4.185, 16.905], [6.321, 9.022, 20.015], [1.929, 1.404, 17.197], [4.392, 9.424, 15.304], [9.622, 8.084, 17.507], [3.834, 1.722, 15.463], [9.052, 9.053, 20.084], [4.354, 7.85, 13.796], [2.639, 5.158, 10.478], [0.4, 7.934, 13.95], [8.858, 3.296, 16.123], [6.874, 6.883, 17.619], [7.387, 3.844, 17.123], [8.677, 4.029, 10.408], [7.677, 3.025, 11.824], [10.586, 9.715, 15.297], [5.764, 0.598, 15.301], [1.616, 7.124, 15.694], [6.068, 7.868, 16.303], [2.292, 10.523, 15.533], [1.381, 6.912, 18.199], [8.084, 6.07, 13.654], [6.044, 1.02, 11.32], [3.751, 0.911, 19.046], [2.218, 9.19, 13.325], [6.986, 1.429, 13.809]]}, "run_times": ["melt and quench of 2 cells with the learned potential PET-MAD, 64 runs (166 atoms): 2,129 to 5,341 s each on 4 vCPUs (AMD EPYC, Intel Xeon).", "r²SCAN relaxation, 128 runs (166 atoms): 112 to 781 s each on 16 vCPUs (AMD EPYC, Intel Xeon).", "HSE06 single point, 4 runs (166 atoms): 390 to 720 s each on 16 vCPUs (AMD EPYC, Intel Xeon)."]}